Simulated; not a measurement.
{"film": "MoSi2", "face": "tetragonal MoSi₂(110)", "precursor": "MoH2Cp2", "co_reactants": ["SiH4", "H2"], "abbreviations": {"CpH": "cyclopentadiene, C5H6", "Cp": "cyclopentadienyl, C5H5"}, "about": "A calculated cycle of thermal atomic layer deposition (ALD), in growth on one face of the film itself, so it says nothing of nucleation on another material. Its values are calculated, and use a measurement only where they say so. The precursor and the process may never have been tried, and volatility wasn't calculated. * marks an adsorbed species, (g) a gas and (s) a solid. Formulas show which atoms are joined, and no multiple bonds.", "caveat": "In rev-vdW-DF2's tests of this slab with Cl, CO and an adatom, a finer k-mesh than the energies' moved an energy of adsorption by up to 0.005 eV (0.2%), a wider cell (where the site was the same) by 0.007 eV (0.3%), and more held layers by 0.04 eV (2.1%), where the percentages are of those energies' mean size. The film is taken to be this form of the crystal, though it may grow in another, or be amorphous.", "series": ["Thermal ALD on tetragonal MoSi₂(110) with SiH4 and then H2, in which the metal's precursor changes", "Thermal ALD on tetragonal MoSi₂(110) from MoH2Cp2, in which the co-reactant changes", "Thermal ALD from MoH2Cp2 and SiH4 and then H2, in which the film or its face changes"], "conditions": "MoH2Cp2 at 10 Pa for 2 s, then SiH4 at 100 Pa for 10 s, then H2 at 100 Pa for 10 s, each followed by 5 s in vacuum.", "method": {"slab": "The slab was cut from the crystal at rev-vdW-DF2's lattice (a = 3.215, c = 7.867 Å), and is 6.8 Å thick, with its lowest 50% of atoms held and Mo and Si outermost. In rev-vdW-DF2 its surface energy is 8% above that of the lowest face that was tried, (112), at chemical potentials midway between those of the film's equilibria with its two neighbouring solids.", "dft": "Plane-wave PAW DFT in our DFT code. Each adsorbed fragment and each step was calculated alone on a slab about 11 to 14 Å wide. Learned potentials proposed poses and paths, and rev-vdW-DF2 gave the structures and the adsorbates' harmonic vibrations. r²SCAN+rVV10, optB88-vdW and RPBE are single points on those. optB88-vdW is close kin to rev-vdW-DF2, so their agreement shows little. RPBE has no dispersion, and can leave a molecule unbound on those structures, which acts as a false barrier to its landing, so its kinetics means little for bulky precursors.", "network": "The steps were listed by rule: the loss of each ligand, the scissions of small fragments, chosen transfers of H and of ligands, and the ways to volatile products. A step outside that list may be faster. A metal complex or silane that any of our cycles doses is taken only in the pose in which it lands, even where a step makes it on the face. Some have a form that is lower by 0.2 to about 2 eV, so such a step can be far too slow. A larger ligand breaks down only by the one or two routes that a rough search with the learned potential PET-MAD found easiest, and takes H in one order. That choice matters: for one Ru precursor, adding other cycles' carbon fragments cut the growth 7 to 600 times, and the precursor's own deposition thousands of times.", "rates": "Harmonic transition-state theory, on the adsorbates' own modes less a saddle's lowest, with those under 50 cm⁻¹ raised to that, and ideal gases with their full entropy. There's no tunnelling, and equivalent paths count once. Diffusion and a molecule's landing in its adsorbed state are assumed to have no barrier. An atom joins or leaves a solid, with no barrier, as a bare adatom. On a flat face a lone one usually lies well above the solid, so the last ligand may leave more easily at a real step or island. A metal atom can also do so with one of the face's O, as at a kink, and in a further run with one halogen. Either can give etching, which may or may not be real. Where DFT's layers of a compound film's own elements, or of Al or Zn, gather into islands, atoms also pass straight between those and the solids, which can speed etching as well as growth, though a step's values are a lone adatom's. Other atoms first have to leave theirs.", "simulation": "Our own mean-field rate equations, with 15 sites a nm² and nothing fitted to measurements, ran from the clean face for up to 100 cycles. Residues can go on building up for thousands, so even a growth that isn't marked as still changing may later fall, or stop. By-products never return, one with a metal, Si or B but no C or H leaves no faster than its vapour pressure in that functional allows (where it isn't also a reactant, and the calculated solids and 100 Pa of O2 can make it up; RPBE's is often many powers of ten above the others', and can give false etching), and the face keeps its structure. In a cycle, residues stay on top and block the face, and a solid that their chemical potentials favour is only noted. The precursor was also run by itself, on the steps that all its cycles on this face share, and once more with its metal's carbides, nitrides, oxides and phosphides free to grow and one atomic layer of the film within reach. Any carbon of its own can also become graphite, with no barrier, in a third such run, and in no other. In those three its own O, and its N except on a nitride, are crowded as its other fragments are. No other solid has a surface of its own, so the model can miss the growth of an oxide that ends a real window. The cycles ended sooner only where they repeated exactly, or were very slow to integrate. Any others are marked as still changing if their deposit varied by over 5% plus 0.005 atoms a nm² in the last 30, unless they swing. A swing's mean can depend on the time steps. The metal and each calculated compound of the film's two elements can grow, with no barrier to nucleation or to mixing, though a bare metal atom reaches a compound only through its pure solid, and one atomic layer of the earlier film can react in each cycle, or in the whole of a reactant's run by itself. Many windows rest on that depth. Si or B that nothing takes up stays adsorbed, so its dose limits itself by assumption. Bare foreign adatoms that are under 1e-20 a site name no solid, unless the face also holds islands of them, or bare carbon chains.", "crowding": "A fragment's binding weakens as in DFT's layers of it, or of one with the same two or more atoms other than H, and steeply beyond the densest, which a small cell can make too sharp for a large ligand. Any other, and NH3, is raised by the layer's spreading pressure times its van der Waals footprint, and if it's volatile by at most its binding. Any attraction in DFT's layers is left out, unless single atoms gather into islands. A gas with a calculated vapour pressure counts as volatile above 1e-4 Pa, a sharp switch that can itself start or stop the growth. Only this cycle's own layers lend their curves, so another cycle on this face may crowd the same fragment differently. A molecule that may lie on top of the layer takes almost no room, so one that evaporates slowly can pile up past a layer. A metal complex's saddle is raised as its reactants are, and any other by the mean of its two sides. There are no hydrogen bonds between unlike species, so NH3 and H2O are hindered too much. In 5678 of our rev-vdW-DF2 calculations of a fragment or a saddle in a layer of another, made after this rule was chosen, the mean rise was 0.52 eV, and 0.80 eV by this rule, whose mean error was 0.50 eV (77% of the rises' mean size). 40% of those layers were of O, CO, Cl or F, and 75% on pure metals. A full layer can jam, since a step's products need their whole size in it, which can give a false lack of growth. Growth can be very sensitive to those sizes: making one residue 7% smaller cut one cycle's a hundredfold, and giving fragments that differ only in H their own sizes, in place of one, moved some onsets by over 200 K, in several functionals alike. The model also assumes that H crowds only H, that bare metal atoms crowd only each other, that a co-reactant's own O, N, halogen, Si, B, Al or Zn species crowd only each other (but for O beside a halide or oxide precursor), and that all the rest crowd each other. In DFT's layers those groups do crowd each other. The assumption stands in for a real layer's defects and for reactions on top of it, so the groups' amounts can add up to more than a real face holds. One further run has a single group. Where a layer was calculated in two cells, and its lone fragment binds more strongly in the wider one than in the narrower, that gain is left out, as is any smaller repulsion."}, "checks_against_measurements": ["This model missed our pass mark against published processes (70% of each outcome right, and temperatures within 50 K, better than guessing their median and 75% in order). So did an earlier version, whose cases guided its changes. It ran at its own doses, on flat faces, and is fitted to no case, but wasn't built blind to any. Growth counted, self-limited or not, at any temperature that the paper tried, unless one foreign solid stayed favoured. The figures are rev-vdW-DF2's. Its new cases are too few for a pass. Of 6 processes that grew the metal, it grew it in 3, but all of those are just old cases with one more dose. In 6 that grew an oxide or a nitride, it grew no metal, but nothing else either. For 7 precursors, its temperatures of decomposition were a mean 219 K from the published ones (42% of the absolute temperature; +162 K with its sign), or 120 K (23%; +40 K) if their carbon can become graphite, against 85 K for guessing their median. Many of the published ones are only upper bounds, and one is disputed. On the old cases, which are no test of the changes, it grew the metal in 19 of the 24 that did (RPBE in 4, and rev-vdW-DF2 in 2 if every adsorbate crowds every other), and wrongly in 3 of the 11 that didn't. It was off by 78 K (16%; +58 K) in 18 lowest reported temperatures of growth, against 47 K for guessing, and by 267 K (50%; +255 K) in 8 of decomposition, or 126 K (24%; +37 K) with graphite, against 86 K. Temperatures outside 50 to 650 °C count as those ends, and without graphite 9 of the 15 precursors didn't decompose below 650 °C. Most of the processes that grew the metal burn the ligands of Ru, Rh or Ir, and none confirms the model's growth from a chloride, or of a silicide or an aluminide.", "The model also missed our pass mark on published processes for Co, Cu, Ni, Pt, W and four nitrides, with no silicide or aluminide among them. They were listed beforehand, but the model was then changed after runs on closely related cycles, and a few weren't calculated. In rev-vdW-DF2 it grew the metal in 13 of 15 that did (7 if every adsorbate crowds every other, and 4 in RPBE), though two of those were only a Cu precursor's own decomposition. The count stayed at 13 until more of nitrogen's steps were added, which made it 14, but that came after these results had been seen, so the gain is no test. It grew the metal in just 2 of 12 more that had been set aside as poorer tests. It grew a conducting nitride in 2 of 10 that did, and only from 450 °C. Of 28 that gave an oxide, another nitride or nothing, it wrongly grew the conductor in 11 (4 with that crowding), and nothing in 14. With O₂ or O₃ as the only co-reactant, all 12 processes of Co, Cu, Ni and W really gave oxides, but it gave the metal in 7. It was off by a mean 122 K (23% of the absolute temperature; +89 K with its sign) in 11 lowest reported temperatures of growth, most of all on the nitrides, against 79 K for guessing their median. In 11 temperatures of decomposition, many only bounds and none on Cu or Ni, it was off by 264 K (51%; +264 K), or 135 K (26%; +84 K) with graphite, against 66 K. Those figures count as 650 °C the 2 that didn't grow below that, and the 7 that didn't decompose (1 with graphite).", "Against the tabulated enthalpies of 26 whole reactions of 12 precursors (halides, carbonyls and RuO₄), for each molecule of precursor, the mean absolute error was 1.57 eV (47% of the mean size) in rev-vdW-DF2, 1.59 (47%) in r²SCAN+rVV10, 1.94 (57%) in optB88-vdW and 1.76 (52%) in RPBE. Every one was too far uphill in every method, so the methods' spread doesn't show this error. VASP repeated three of them in all but RPBE, and was a further 0.05 to 0.36 eV uphill (2% to 13% of the error). In rev-vdW-DF2, 93 differences between them of over 0.3 eV (5.1 on average) were 15% off, and 95% had the right sign. So rev-vdW-DF2 missed our pass mark (0.5 eV and 15%). For 3 that burn two precursors' ligands, the mean absolute error was 5.53 eV (8.9% of the mean size) in rev-vdW-DF2, 4.46 (7.1%) in r²SCAN+rVV10, 5.67 (9.1%) in optB88-vdW and 4.88 (7.8%) in RPBE. So rev-vdW-DF2 missed our pass mark (the same).", "Against 15 barriers of small molecules on Ru, Rh, Ir and NiAl, derived from measurements (three are those of functionals that match molecular beams, one of them RPBE), the mean absolute error was 0.41 eV (46% of the mean size) in rev-vdW-DF2, 0.50 (55%) in r²SCAN+rVV10, 0.35 (39%) in optB88-vdW and 0.16 (18%) in RPBE. On average rev-vdW-DF2 put the 7 from the gas 0.56 eV (77%) too low, the 5 splittings on the surface 0.29 eV (31%) too low and the 3 recombinations 0.28 eV (22%) too high. In rev-vdW-DF2, 29 differences between them of over 0.2 eV (0.87 on average) were 58% off, and 86% had the right sign. So rev-vdW-DF2 missed our pass mark (0.2 eV and 25%, with differences under 50% off and 85% right in sign). RPBE met it. Trends between faces are barely tested. No measured case had a halogen, a precursor or a large ligand, or was on Mo or a silicide.", "Against 9 binding energies of H, O and small molecules on Ru, Rh and Ir, derived from measurements, the mean absolute error was 0.33 eV (29% of the mean size) in rev-vdW-DF2, 0.49 (43%) in r²SCAN+rVV10, 0.33 (29%) in optB88-vdW and 0.29 (25%) in RPBE. In rev-vdW-DF2, all of them were too strong. RPBE's error is mostly that of NH₃ and two alkanes, which it binds too weakly or not at all. In rev-vdW-DF2, 7 differences between them of over 0.2 eV (0.61 on average) were 25% off, and 100% had the right sign. So rev-vdW-DF2 missed our pass mark (0.2 eV and 25%, with differences under 50% off and 85% right in sign). Trends between faces are barely tested. No measured case had a halogen, a precursor or a large ligand, or was on Mo or a compound."], "this_network": {"fragments": 63, "steps": {"with a saddle": 85, "with an estimated top": 3}, "layers": 12}, "how_steps_are_given": "Each functional's list is the reaction energy and the barrier (electronic, in eV), and log10 of the rate constant per second at 200, 300 and 400 °C. All are for the bare face, and count from reactants that lie apart, so crowding changes them. A rate is the constant times each reactant's coverage, and a landing's is for one site at its dose's pressure. The bonds and the prefactor are rev-vdW-DF2's, and the prefactor goes with the electronic barrier at 300 °C. The lists of fastest steps rank only scissions, chosen transfers and desorption, and not additions or most other reverse steps, which may be faster.", "cycle": {"simulation": "rev-vdW-DF2's at 525 °C", "outcome": "self-limited growth, with solid SiC favoured", "its last cycle's balance for each Mo atom, to two figures, without traces but with side reactions, which an endless supply of gas can make huge": "MoH2Cp2(g) + 1.8 H2(g) + 2 SiH4(g) → MoSi2(s) + 0.11 C2H4(g) + 2.6 C2H2(g) + 0.078 CH3(g) + 4.4 CH4(g)", "route": "One closed route along that cycle's net flows, for one unit of MoSi2. Others run beside it, so its net reaction needn't be the balance. On balance this route takes up no H2.", "net": {"reaction": "MoH2Cp2(g) + 2 SiH4(g) → MoSi2(s) + 10/3 C2H2(g) + 10/3 CH4(g)", "electronic energy, and free energy at 200, 300 and 400 °C with each gas at 1 bar, in eV": {"rev-vdW-DF2": [1.41, -1.04, -1.61, -2.19], "r²SCAN+rVV10": [1.35, -1.1, -1.67, -2.25], "optB88-vdW": [1.61, -0.84, -1.41, -1.99], "RPBE": [0.6, -1.84, -2.42, -2.99]}, "agreement": "The functionals agree on the sign at 300 °C, where they differ by up to 1.01 eV, or 57% of its mean size.", "by_other_methods": {"about": "Enthalpy at 298 K, partly from measurement. The gases and the solid's free atoms are in each method, in Gaussians, with rev-vdW-DF2's vibrations. The atoms condense by their elements' measured enthalpies of sublimation (CRC Handbook, 2000), and a compound forms from its elements in rev-vdW-DF2. It has no spin–orbit coupling, whose lowering of a heavy atom would put deposition further downhill. No rate or simulation uses it. Against the tabulated enthalpies of 12 reductions of gaseous halides and oxides by H₂, the mean absolute error was 0.46 eV (20% of the mean size) in ωB97M-V, 0.55 (23%) in ωB97M(2) and 0.35 (15%) in CCSD(T). So ωB97M-V missed our pass mark (0.5 eV and 15%). On the 26 reactions by which the slabs' methods were checked, the mean absolute error was 0.72 eV (21% of the mean size) in ωB97M-V, 0.85 (25%) in ωB97M(2) and 0.32 (9.4%) in CCSD(T). On the 3 that burn ligands, the mean absolute error was 1.68 eV (2.7% of the mean size) in ωB97M-V, 1.68 (2.7%) in ωB97M(2) and 0.32 (2.1%) in CCSD(T) (on the 1 that gave a value). No scored case had Rh or Ir.", "enthalpy_at_25_°C_eV": {"CCSD(T)": 0.47, "ωB97M-V": 0.58, "ωB97M(2)": 1.04}}}, "doses": [{"dose": "MoH2Cp2", "sum": "MoH2Cp2(g) + 2 CHCHC* + 2 Si* → MoSi2(s) + 4 CCHCHC* + 4 H2(g)", "steps": [{"step": "MoH2Cp2(g) → MoH2Cp2*", "rev-vdW-DF2": [-2.82, 0.0, 3.7, 3.7, 3.7], "r²SCAN+rVV10": [-2.84, 0.0, 3.7, 3.7, 3.7], "optB88-vdW": [-2.83, 0.0, 3.7, 3.7, 3.7], "RPBE": [-0.8, 0.0, 3.7, 3.7, 3.7]}, {"step": "MoH2Cp2* → MoH2(cyclo[CCHCHCHCH])(Cp)* + H*", "rev-vdW-DF2": [-0.8, 0.43, 9.7, 10.2, 10.6], "r²SCAN+rVV10": [-0.79, 0.52, 8.7, 9.4, 9.9], "optB88-vdW": [-0.66, 0.53, 8.5, 9.3, 9.8], "RPBE": [-0.66, 0.61, 7.7, 8.6, 9.2], "bonds_at_the_saddle": "C–H 1.53 Å", "log10_prefactor": 14.0}, {"step": "MoH2(cyclo[CCHCHCHCH])(Cp)* → MoH2(Cp)* + cyclo[CCHCHCHCH]*", "rev-vdW-DF2": [0.48, 1.71, -4.2, -1.1, 1.1], "r²SCAN+rVV10": [0.37, 1.75, -4.6, -1.4, 0.8], "optB88-vdW": [0.51, 1.59, -3.0, -0.1, 2.0], "RPBE": [0.51, 1.54, -2.4, 0.4, 2.4], "bonds_at_the_saddle": "Mo–C 3.23 Å", "log10_prefactor": 13.9}, {"step": "MoH2(Cp)* → MoH(Cp)* + H*", "rev-vdW-DF2": [-0.13, 0.37, 9.6, 10.2, 10.7], "r²SCAN+rVV10": [-0.1, 0.36, 9.6, 10.3, 10.7], "optB88-vdW": [-0.17, 0.38, 9.4, 10.1, 10.6], "RPBE": [-0.13, 0.36, 9.7, 10.3, 10.7], "bonds_at_the_saddle": "Mo–H 2.97 Å", "log10_prefactor": 13.4}, {"step": "MoH(Cp)* → Mo(Cp)* + H*", "rev-vdW-DF2": [0.81, 0.81, 5.9, 7.5, 8.6], "r²SCAN+rVV10": [0.91, 0.91, 4.9, 6.6, 7.9], "optB88-vdW": [0.74, 0.74, 6.6, 8.0, 8.9], "RPBE": [0.62, 0.62, 7.6, 8.8, 9.6], "bonds_at_the_saddle": "Mo–H 2.71 Å", "log10_prefactor": 14.6}, {"step": "Mo(Cp)* → Mo(cyclo[CCHCHCHCH])* + H*", "rev-vdW-DF2": [0.33, 0.77, 5.2, 6.4, 7.2], "r²SCAN+rVV10": [0.4, 0.84, 4.5, 5.8, 6.7], "optB88-vdW": [0.39, 0.9, 3.8, 5.2, 6.2], "RPBE": [0.61, 1.07, 2.1, 3.8, 5.0], "bonds_at_the_saddle": "C–H 1.69 Å", "log10_prefactor": 13.2}, {"step": "Mo(cyclo[CCHCHCHCH])* → Mo* + cyclo[CCHCHCHCH]*", "note": "Its top is the highest of several saddles.", "rev-vdW-DF2": [1.36, 1.9, -7.9, -4.4, -1.9], "r²SCAN+rVV10": [1.53, 2.16, -10.7, -6.7, -3.9], "optB88-vdW": [1.37, 1.92, -8.1, -4.5, -2.0], "RPBE": [1.66, 2.28, -11.9, -7.7, -4.7], "bonds_at_the_saddle": "Mo–C 2.91 Å", "log10_prefactor": 12.3}, {"step": "cyclo[CCHCHCHCH]* → cyclo[CCCHCHCH]* + H*", "times": "2", "rev-vdW-DF2": [-0.57, 0.56, 9.8, 10.5, 11.1], "r²SCAN+rVV10": [-0.64, 0.55, 9.9, 10.6, 11.2], "optB88-vdW": [-0.56, 0.55, 9.9, 10.7, 11.2], "RPBE": [-0.45, 0.48, 10.6, 11.2, 11.7], "bonds_at_the_saddle": "C–H 1.66 Å", "log10_prefactor": 15.5}, {"step": "cyclo[CCCHCHCH]* → CCHCHCHC*", "times": "2", "rev-vdW-DF2": [0.48, 1.97, -5.5, -1.9, 0.6], "r²SCAN+rVV10": [0.44, 2.15, -7.3, -3.4, -0.7], "optB88-vdW": [0.4, 1.86, -4.3, -0.9, 1.4], "RPBE": [0.42, 1.62, -1.7, 1.2, 3.3], "bonds_at_the_saddle": "C–C 1.95 Å", "log10_prefactor": 15.4}, {"step": "CCHCHCHC* → CHCHCHC* + C*", "times": "2", "rev-vdW-DF2": [0.06, 1.15, 1.4, 3.5, 5.0], "r²SCAN+rVV10": [-0.1, 1.18, 1.1, 3.2, 4.7], "optB88-vdW": [0.07, 1.12, 1.7, 3.8, 5.2], "RPBE": [0.25, 1.13, 1.6, 3.7, 5.1], "bonds_at_the_saddle": "C–C 2.25 Å", "log10_prefactor": 13.6}, {"step": "CHCHCHC* → CCHCHC* + H*", "times": "2", "rev-vdW-DF2": [0.03, 0.77, 6.3, 7.5, 8.3], "r²SCAN+rVV10": [-0.01, 0.81, 5.9, 7.2, 8.1], "optB88-vdW": [0.05, 0.85, 5.5, 6.8, 7.8], "RPBE": [0.23, 0.97, 4.2, 5.8, 6.9], "bonds_at_the_saddle": "C–H 1.48 Å", "log10_prefactor": 14.3}, {"step": "CHCHC* + C* → CCHCHC*", "times": "2", "rev-vdW-DF2": [-0.03, 1.97, -7.8, -4.1, -1.5], "r²SCAN+rVV10": [0.02, 2.24, -10.6, -6.5, -3.6], "optB88-vdW": [0.02, 1.89, -6.8, -3.3, -0.9], "RPBE": [0.03, 1.94, -7.4, -3.8, -1.3], "bonds_at_the_saddle": "C–C 1.96 Å", "log10_prefactor": 13.2}, {"step": "2 H* → H2*", "times": "4", "rev-vdW-DF2": [-0.14, 0.15, 11.0, 11.3, 11.5], "r²SCAN+rVV10": [-0.21, 0.1, 11.5, 11.7, 11.8], "optB88-vdW": [-0.1, 0.22, 10.3, 10.7, 11.0], "RPBE": [-0.2, 0.11, 11.4, 11.6, 11.8], "bonds_at_the_saddle": "H–H 1.38 Å", "log10_prefactor": 12.6}, {"step": "H2* → H2(g)", "times": "4", "rev-vdW-DF2": [0.61, 0.61, 8.6, 9.6, 10.3], "r²SCAN+rVV10": [0.69, 0.69, 7.7, 8.9, 9.7], "optB88-vdW": [0.55, 0.55, 9.3, 10.1, 10.7], "RPBE": [0.38, 0.38, 11.1, 11.6, 12.0], "log10_prefactor": 15.0}, {"step": "Mo* → Mo(s)", "reaction_energy_eV": {"rev-vdW-DF2": -1.89, "r²SCAN+rVV10": -2.04, "optB88-vdW": -1.8, "RPBE": -1.8}}, {"step": "1/2 Mo(s) + Si* → 1/2 MoSi2(s)", "times": "2", "reaction_energy_eV": {"rev-vdW-DF2": -0.36, "r²SCAN+rVV10": -0.43, "optB88-vdW": -0.25, "RPBE": -0.44}}]}, {"dose": "SiH4", "sum": "2 SiH4(g) → 4 H2(g) + 2 Si*", "steps": [{"step": "SiH4(g) → SiH4*", "times": "2", "rev-vdW-DF2": [-1.29, 0.0, 5.2, 5.1, 5.1], "r²SCAN+rVV10": [-1.41, 0.0, 5.2, 5.1, 5.1], "optB88-vdW": [-1.13, 0.0, 5.2, 5.1, 5.1], "RPBE": [-0.62, 0.0, 5.2, 5.1, 5.1]}, {"step": "SiH4* → SiH3* + H*", "times": "2", "rev-vdW-DF2": [0.03, 0.03, 12.8, 12.9, 12.9], "r²SCAN+rVV10": [0.13, 0.13, 11.9, 12.3, 12.5], "optB88-vdW": [-0.03, 0.02, 12.8, 12.9, 12.9], "RPBE": [0.02, 0.03, 12.7, 12.8, 12.8], "bonds_at_the_saddle": "Si–H 2.40 Å", "log10_prefactor": 13.1}, {"step": "SiH3* → SiH2* + H*", "times": "2", "rev-vdW-DF2": [-0.27, 0.22, 11.5, 11.8, 12.1], "r²SCAN+rVV10": [-0.34, 0.22, 11.4, 11.8, 12.0], "optB88-vdW": [-0.21, 0.26, 11.0, 11.4, 11.7], "RPBE": [-0.18, 0.23, 11.3, 11.7, 12.0], "bonds_at_the_saddle": "Si–H 2.51 Å", "log10_prefactor": 13.7}, {"step": "SiH2* → SiH* + H*", "times": "2", "note": "Its top isn't a converged saddle, but is held where a learned potential's was.", "rev-vdW-DF2": [0.09, 0.1, 12.3, 12.4, 12.5], "r²SCAN+rVV10": [0.13, 0.13, 12.1, 12.3, 12.4], "optB88-vdW": [0.07, 0.11, 12.2, 12.3, 12.5], "RPBE": [0.11, 0.11, 12.2, 12.4, 12.5], "log10_prefactor": 13.3}, {"step": "SiH* → Si* + H*", "times": "2", "rev-vdW-DF2": [-0.04, 0.19, 11.4, 11.7, 11.9], "r²SCAN+rVV10": [0.05, 0.3, 10.2, 10.7, 11.0], "optB88-vdW": [-0.04, 0.2, 11.3, 11.6, 11.8], "RPBE": [0.06, 0.26, 10.6, 11.1, 11.3], "bonds_at_the_saddle": "Si–H 2.08 Å", "log10_prefactor": 13.3}, {"step": "2 H* → H2*", "times": "4", "values": "as above"}, {"step": "H2* → H2(g)", "times": "4", "values": "as above"}]}, {"dose": "H2", "sum": "4 CCHCHC* + 8 H2(g) → 10/3 C2H2(g) + 2 CHCHC* + 10/3 CH4(g)", "steps": [{"step": "CCHCHC* → CHCHC* + C*", "times": "4/3", "rev-vdW-DF2": [0.03, 2.0, -7.1, -3.5, -1.0], "r²SCAN+rVV10": [-0.02, 2.22, -9.5, -5.5, -2.7], "optB88-vdW": [-0.02, 1.86, -5.7, -2.3, 0.0], "RPBE": [-0.03, 1.91, -6.1, -2.7, -0.3], "bonds_at_the_saddle": "C–C 1.96 Å", "log10_prefactor": 14.0}, {"step": "H2(g) → H2*", "times": "8", "rev-vdW-DF2": [-0.61, 0.0, 5.8, 5.7, 5.7], "r²SCAN+rVV10": [-0.69, 0.0, 5.8, 5.7, 5.7], "optB88-vdW": [-0.55, 0.0, 5.8, 5.7, 5.7], "RPBE": [-0.38, 0.0, 5.8, 5.7, 5.7]}, {"step": "H2* → 2 H*", "times": "8", "rev-vdW-DF2": [0.14, 0.29, 10.7, 11.1, 11.4], "r²SCAN+rVV10": [0.21, 0.31, 10.4, 10.9, 11.2], "optB88-vdW": [0.1, 0.32, 10.4, 10.8, 11.2], "RPBE": [0.2, 0.31, 10.5, 10.9, 11.2], "bonds_at_the_saddle": "H–H 1.38 Å", "log10_prefactor": 13.6}, {"step": "CCHCHC* + H* → CHCHCHC*", "times": "8/3", "rev-vdW-DF2": [-0.03, 0.74, 4.9, 6.2, 7.2], "r²SCAN+rVV10": [0.01, 0.82, 4.1, 5.6, 6.6], "optB88-vdW": [-0.05, 0.79, 4.4, 5.8, 6.8], "RPBE": [-0.23, 0.74, 4.9, 6.3, 7.2], "bonds_at_the_saddle": "C–H 1.48 Å", "log10_prefactor": 12.8}, {"step": "CHCHCHC* → CHCHC* + CH*", "times": "8/3", "rev-vdW-DF2": [-0.82, 1.37, -0.4, 2.1, 3.8], "r²SCAN+rVV10": [-1.01, 1.45, -1.2, 1.4, 3.2], "optB88-vdW": [-0.83, 1.41, -0.8, 1.7, 3.5], "RPBE": [-0.74, 1.44, -1.1, 1.5, 3.3], "bonds_at_the_saddle": "C–C 2.14 Å", "log10_prefactor": 14.1}, {"step": "CHCHC* → CHC* + CH*", "times": "2", "rev-vdW-DF2": [0.25, 2.01, -7.0, -3.4, -0.8], "r²SCAN+rVV10": [0.15, 2.19, -8.9, -4.9, -2.2], "optB88-vdW": [0.31, 2.04, -7.3, -3.6, -1.0], "RPBE": [0.25, 2.02, -7.1, -3.5, -0.9], "bonds_at_the_saddle": "C–C 1.97 Å", "log10_prefactor": 14.3}, {"step": "CH* + H* → CH2*", "times": "10/3", "rev-vdW-DF2": [0.51, 0.68, 5.3, 6.6, 7.5], "r²SCAN+rVV10": [0.59, 0.79, 4.2, 5.7, 6.7], "optB88-vdW": [0.54, 0.73, 4.8, 6.2, 7.2], "RPBE": [0.41, 0.61, 6.1, 7.2, 8.0], "bonds_at_the_saddle": "C–H 1.58 Å", "log10_prefactor": 12.6}, {"step": "CH2* + H* → CH3*", "times": "10/3", "rev-vdW-DF2": [0.06, 0.55, 6.4, 7.5, 8.3], "r²SCAN+rVV10": [0.09, 0.65, 5.3, 6.6, 7.6], "optB88-vdW": [0.01, 0.52, 6.7, 7.8, 8.5], "RPBE": [-0.07, 0.47, 7.3, 8.2, 8.9], "bonds_at_the_saddle": "C–H 1.72 Å", "log10_prefactor": 12.4}, {"step": "CH3* + H* → CH4*", "times": "10/3", "rev-vdW-DF2": [-0.41, 0.5, 8.0, 9.0, 9.7], "r²SCAN+rVV10": [-0.48, 0.52, 7.8, 8.8, 9.5], "optB88-vdW": [-0.44, 0.54, 7.6, 8.7, 9.4], "RPBE": [-0.66, 0.4, 9.1, 9.9, 10.5], "bonds_at_the_saddle": "C–H 1.67 Å", "log10_prefactor": 13.4}, {"step": "CH4* → CH4(g)", "times": "10/3", "rev-vdW-DF2": [0.24, 0.24, 11.4, 11.7, 11.9], "r²SCAN+rVV10": [0.28, 0.28, 11.0, 11.3, 11.5], "optB88-vdW": [0.25, 0.25, 11.3, 11.6, 11.8], "RPBE": [-0.14, 0.0, 13.0, 13.1, 13.1], "log10_prefactor": 13.8}, {"step": "CH* + C* → CHC*", "times": "4/3", "rev-vdW-DF2": [0.96, 2.12, -9.2, -5.3, -2.6], "r²SCAN+rVV10": [1.22, 2.31, -11.3, -7.0, -4.0], "optB88-vdW": [1.05, 2.2, -10.1, -6.0, -3.2], "RPBE": [0.81, 2.05, -8.5, -4.7, -2.1], "bonds_at_the_saddle": "C–C 1.96 Å", "log10_prefactor": 13.3}, {"step": "CHC* + H* → C2H2*", "times": "10/3", "rev-vdW-DF2": [-1.05, 0.79, 4.3, 5.7, 6.8], "r²SCAN+rVV10": [-1.11, 0.82, 4.0, 5.5, 6.6], "optB88-vdW": [-1.11, 0.8, 4.2, 5.7, 6.7], "RPBE": [-1.1, 0.86, 3.5, 5.1, 6.2], "bonds_at_the_saddle": "C–H 1.69 Å", "log10_prefactor": 12.7}, {"step": "C2H2* → C2H2(g)", "times": "10/3", "rev-vdW-DF2": [3.12, 3.12, -15.1, -9.5, -5.5], "r²SCAN+rVV10": [3.34, 3.34, -17.4, -11.4, -7.1], "optB88-vdW": [3.03, 3.03, -14.1, -8.6, -4.8], "RPBE": [2.4, 2.4, -7.5, -3.2, -0.1], "log10_prefactor": 18.0}]}]}, "competing_reactions": {"fastest_steps_of_each_reactant_and_ligand": {"MoH2Cp2*": [{"step": "MoH2Cp2* → MoHCp2* + H*", "rev-vdW-DF2": [0.33, 0.34, 9.7, 10.3, 10.7], "r²SCAN+rVV10": [0.35, 0.37, 9.3, 10.0, 10.5], "optB88-vdW": [0.32, 0.34, 9.7, 10.3, 10.7], "RPBE": [0.31, 0.33, 9.7, 10.3, 10.7], "bonds_at_the_saddle": "Mo–H 2.90 Å", "log10_prefactor": 13.3}, {"step": "MoH2Cp2* → MoH2(cyclo[CCHCHCHCH])(Cp)* + H*", "values": "as above"}, {"step": "MoH2Cp2* → MoH2(Cp)* + (Cp)*", "rev-vdW-DF2": [-0.28, 0.35, 9.3, 10.0, 10.4], "r²SCAN+rVV10": [-0.41, 0.33, 9.6, 10.2, 10.6], "optB88-vdW": [-0.13, 0.31, 9.7, 10.3, 10.7], "RPBE": [-0.17, 0.21, 10.8, 11.2, 11.4], "bonds_at_the_saddle": "Mo–C 2.99 Å", "log10_prefactor": 13.0}, {"step": "MoH2Cp2* → MoH2Cp2(g)", "rev-vdW-DF2": [2.82, 2.82, -12.8, -7.5, -3.9], "r²SCAN+rVV10": [2.84, 2.84, -13.0, -7.7, -4.0], "optB88-vdW": [2.83, 2.83, -12.9, -7.6, -4.0], "RPBE": [0.8, 0.8, 8.8, 10.3, 11.3], "log10_prefactor": 17.3}], "SiH4*": [{"step": "SiH4* → SiH3* + H*", "values": "as above"}, {"step": "SiH4* → SiH4(g)", "rev-vdW-DF2": [1.29, 1.29, 1.9, 4.3, 5.9], "r²SCAN+rVV10": [1.41, 1.41, 0.6, 3.2, 5.0], "optB88-vdW": [1.13, 1.13, 3.5, 5.6, 7.1], "RPBE": [0.62, 0.62, 9.0, 10.2, 10.9], "log10_prefactor": 15.6}], "H2*": [{"step": "H2* → 2 H*", "values": "as above"}, {"step": "H2* → H2(g)", "values": "as above"}], "(Cp)*": [{"step": "(Cp)* → cyclo[CCHCHCHCH]* + H*", "rev-vdW-DF2": [-0.03, 0.89, 6.3, 7.7, 8.7], "r²SCAN+rVV10": [-0.01, 0.97, 5.5, 7.0, 8.1], "optB88-vdW": [-0.03, 0.95, 5.7, 7.2, 8.3], "RPBE": [0.02, 0.93, 5.9, 7.4, 8.4], "bonds_at_the_saddle": "C–H 1.75 Å", "log10_prefactor": 15.6}]}, "the_precursor_alone": {"about": "One dose and purge of the precursor on the clean face at 400 °C, in rev-vdW-DF2's simulation.", "gases_given_off_less_taken_up_per_nm2": {"H2(g)": 5.6, "MoH2Cp2(g)": -2.3}, "left_on_each_nm2": {"Mo(cyclo[CCHCHCHCH])*": 2.1, "cyclo[CCCHCHCH]*": 1.9, "Si*": 0.91, "cyclo[CH(Si)CHCHCHCH]*": 0.29, "CCHCHC*": 0.22, "C2*": 0.074}, "one_of_its_routes": "MoH2Cp2(g) → Mo(cyclo[CCHCHCHCH])* + cyclo[CCCHCHCH]* + 5/2 H2(g)", "steps": [{"step": "MoH2Cp2(g) → MoH2Cp2*", "values": "as above"}, {"step": "MoH2Cp2* → MoH2(cyclo[CCHCHCHCH])(Cp)* + H*", "values": "as above"}, {"step": "MoH2(cyclo[CCHCHCHCH])(Cp)* → MoH2(Cp)* + cyclo[CCHCHCHCH]*", "values": "as above"}, {"step": "MoH2(Cp)* → MoH(Cp)* + H*", "values": "as above"}, {"step": "MoH(Cp)* → Mo(Cp)* + H*", "values": "as above"}, {"step": "Mo(Cp)* → Mo(cyclo[CCHCHCHCH])* + H*", "values": "as above"}, {"step": "cyclo[CCHCHCHCH]* → cyclo[CCCHCHCH]* + H*", "values": "as above"}, {"step": "2 H* → H2*", "times": "5/2", "values": "as above"}, {"step": "H2* → H2(g)", "times": "5/2", "values": "as above"}]}, "by_thermodynamics": {"about": "Each reactant's most favourable overall reaction by itself or with the film, whatever its rate, among the calculated solids and this network's gases, by rev-vdW-DF2's free energy at 300 °C.", "MoH2Cp2": {"reaction": "2 MoSi2(s) + MoH2Cp2(g) → 3 MoC(s) + 4 SiC(s) + 3 CH4(g)", "electronic energy, and free energy at 200, 300 and 400 °C with each gas at 1 bar, in eV": {"rev-vdW-DF2": [-5.44, -6.57, -6.76, -6.95], "r²SCAN+rVV10": [-5.77, -6.89, -7.08, -7.28], "optB88-vdW": [-6.06, -7.18, -7.37, -7.57], "RPBE": [-3.39, -4.51, -4.71, -4.9]}, "agreement": "The functionals agree on the sign at 300 °C, where they differ by up to 2.66 eV, or 41% of its mean size."}, "SiH4": {"reaction": "SiH4(g) → Si(s) + 2 H2(g)", "electronic energy, and free energy at 200, 300 and 400 °C with each gas at 1 bar, in eV": {"rev-vdW-DF2": [-0.24, -0.74, -0.84, -0.94], "r²SCAN+rVV10": [-0.18, -0.69, -0.78, -0.88], "optB88-vdW": [-0.2, -0.7, -0.8, -0.9], "RPBE": [0.0, -0.51, -0.6, -0.7]}, "agreement": "The functionals agree on the sign at 300 °C, where they differ by up to 0.24 eV, or 32% of its mean size."}, "H2": "none"}, "decomposition_in_the_gas": {"method": "Single points in Gaussian bases in our DFT code, on PBE0-D3(BJ) structures, for the single steps that a search with the learned potential OrbMol-v2 found likeliest. Saddles have transition-state theory's rates, and bonds that break without one a ceiling, from rejoining at every collision. The rates are for 10 Pa of the vapour in 100 Pa of N2, and are forward ones alone, so less is lost where the products rejoin. Surfaces, chains and routes of several steps aren't counted, and can be far faster. Against 5 measured rates of silanes' and aluminium alkyls' eliminations at high pressure, the rates were off by a mean factor of 18.1 in ωB97M-V, 19.8 in PBE0-D3(BJ) and 86.0 in r²SCAN-D4. As free-energy barriers, in ωB97M-V, 8 differences between them of over 0.2 eV (0.68 on average) were 29% off, and 100% had the right sign. So ωB97M-V missed our pass mark (tenfold, with differences under 50% off and 85% right in sign). No transition metal's rate was checked, nor the slowing at low pressure. These rates aren't in the simulation.", "MoH2Cp2": {"fastest_at_400_°C": "MoH2Cp2 → MoCp2 + H2", "doubts": ["Some of these results are doubtful; see the notes after them."], "log10 of a ceiling on the calculated channels' forward rate per second at 200, 300 and 400 °C": {"ωB97M-V": [-1.3, 1.6, 3.7], "PBE0-D3(BJ)": [-1.9, 1.2, 3.3], "r²SCAN-D4": [-2.4, 0.8, 3.0], "ωB97M(2)": [-4.0, -0.6, 1.8]}, "notes_on_the_results": {"doubts": ["The fastest channel, MoH2Cp2 → MoCp2 + H2, needs a change of spin, so its real rate may be lower by many powers of ten.", "CCSD(T)'s barrier of MoH2Cp2 → MoCp2 + H2 isn't given, as its restricted orbitals can't hold opposed spins."]}}, "SiH4": {"fastest_at_400_°C": "SiH4 → SiH2 + H2", "doubts": ["This molecule is one of the check's. At 837 °C and high pressure, ωB97M-V's rate for single molecules is 7.4 times too slow."], "log10 of the calculated channels' forward rate per second at 200, 300 and 400 °C": {"ωB97M-V": [-13.9, -9.4, -6.3], "PBE0-D3(BJ)": [-14.8, -10.2, -6.9], "r²SCAN-D4": [-15.2, -10.5, -7.2], "ωB97M(2)": [-14.9, -10.2, -7.0], "CCSD(T)": [-14.4, -9.8, -6.7]}}, "H2": {"fastest_at_400_°C": "H2 → 2 H", "log10 of a ceiling on the calculated channels' forward rate per second at 200, 300 and 400 °C": {"ωB97M-V": [-39.8, -31.6, -25.8], "PBE0-D3(BJ)": [-38.0, -30.1, -24.5], "r²SCAN-D4": [-39.4, -31.3, -25.6], "ωB97M(2)": [-39.8, -31.6, -25.8], "CCSD(T)": [-40.2, -31.9, -26.1]}}}}, "simulated_growth": {"about": "Simulated every 25 °C. Growth is the metal's atoms a nm² in the last cycle, and counts from 0.15. It's unlimited, as in chemical vapour deposition, if it's over 30 or if a dose of the precursor by itself still deposits over a quarter as much after 200 to 1,900 s of it, on the shared steps, which lack any traps or routes that this cycle's add. That deposit may then still be changing, by tenfold or more. What one reactant deposits otherwise is named at about that share, and etching is a net loss of the metal. Such rates assume an endless supply of gas. Self-limited growth needn't be saturated, since the cycle may clear the residues that stop a reactant by itself. A window is where growth is self-limited, the metal's share of the deposit is within 9 at.% of the film's, the precursor doesn't go on depositing with its residues, and no foreign solid is named. One is named only if it's favoured at the end of every dose (in unlimited growth, of the precursor's), among the elements and the incomplete set of compounds, nearly all binary, that were calculated. The face also has to hold over one atom a nm² of each of its foreign elements, even if only in whole ligands, so a solid may be favoured within a window too. Of several, the one that gains most for each of its atoms is named, though another may be more stable. All four functionals put every checked deposition from a halide, a carbonyl or RuO4 too far uphill, by about half of its enthalpy's mean size, so a lack of growth, or etching, may be false even where they agree.", "doubt": "As the precursor lands, a ligand already lets go of much of its hold on the metal, so its binding includes that, and its first barriers aren't those of the whole molecule. Whether a search finds such a form is partly chance, and can make similar precursors' binding differ by over 2 eV. The precursor's carbon has no sink in the model's main runs, so any that stays shuts the face, and limits the growth by assumption. A lack of deposition by the precursor alone, or a window's upper end, is therefore no sign that it's stable. In the other limit, if its carbon can also become graphite with no barrier, which may be too easy, the precursor alone first goes on depositing at 575 °C in rev-vdW-DF2. Only bare C atoms and chains become graphite, so any other fragments can jam the face, and delay that by over 100 K.", "rev-vdW-DF2": {"outcomes": {"50 to 75 °C": "no growth of MoSi2", "100 to 500 °C": "no growth of MoSi2, with solid SiC favoured", "525 to 650 °C": "self-limited growth, with solid SiC favoured"}, "°C": [100, 150, 200, 250, 300, 350, 400], "Mo in a cycle": [0, 0, 0, 0, 0, 0.0062, 0], "Si in a cycle": [0, 0, 0, 0, 0, 0.013, 0], "Mo from the precursor alone, with no sink for its carbon": [0, 0, 0, 0, 0, 0.011, 0.015], "Mo from the precursor alone, if its residues can form solids, and its carbon graphite, with no barrier": [0, 0, 0, 0, 0, 0.012, 0.016], "still_changing_in_the_last_cycle": "350 °C", "C left in broken ligands by its first dose": [10, 12, 13, 13, 17, 23, 23], "at_400_°C_where_the_cycles_give_no_growth": {"left_on_each_nm2": {"Si*": 16, "CCHCHC*": 4.7}, "most_limiting_step": "None was found within a few cycles, but making CHCHCHC* → CHCHC* + CH* ten times faster both ways helps later. Over the last 20 of 200 more cycles the mean growth is 2.7e-05 with that haste, and 2.7e-06 without. No other step was followed so long."}}, "r²SCAN+rVV10": {"outcomes": {"50 to 100 °C": "no growth of MoSi2", "125 to 350 °C": "no growth of MoSi2, with solid SiC favoured", "375 to 400 °C": "no growth of MoSi2, with solid C favoured", "425 to 575 °C": "no growth of MoSi2, with solid SiC favoured", "600 to 650 °C": "self-limited growth, with solid SiC favoured"}, "°C": [100, 150, 200, 250, 300, 350, 400], "Mo in a cycle": [0, 0, 0, 0, 0, 0, 0.0063], "Si in a cycle": [0, 0, 0, 0, 0, 0, 0.013], "Mo from the precursor alone, with no sink for its carbon": [0, 0, 0, 0, 0, 0, 0], "Mo from the precursor alone, if its residues can form solids, and its carbon graphite, with no barrier": [0, 0, 0, 0, 0, 0, 0], "still_changing_in_the_last_cycle": "425 to 450 °C", "C left in broken ligands by its first dose": [17, 17, 18, 25, 26, 27, 25], "at_400_°C_where_the_cycles_give_no_growth": {"left_on_each_nm2": {"Si*": 16, "cyclo[CCCHCHCH]*": 2.8, "Mo(cyclo[CCHCHCHCH])*": 1.8}, "most_limiting_step": "None was confirmed. Making Mo(cyclo[CCHCHCHCH])* → Mo* + cyclo[CCHCHCHCH]* ten times faster both ways raises the growth a few cycles later from 0.0061 to 0.048, the most of 14 tried that pile up no residue, but that gain fades. Over the last 20 of 200 more cycles the mean growth is 0.00015 with that haste, and 0.0034 without. No other step was followed so long."}}, "optB88-vdW": {"outcomes": {"50 °C": "no growth of MoSi2", "75 to 300 °C": "no growth of MoSi2, with solid SiC favoured", "325 °C": "no growth of MoSi2, with solid C favoured", "350 to 525 °C": "no growth of MoSi2, with solid SiC favoured", "550 to 650 °C": "self-limited growth, with solid SiC favoured"}, "°C": [100, 150, 200, 250, 300, 350, 400], "Mo in a cycle": [0, 0, 0, 0, 0, 0.007, 0], "Si in a cycle": [0, 0, 0, 0, 0, 0.014, 0], "Mo from the precursor alone, with no sink for its carbon": [0, 0, 0, 0, 0, 0.0093, 0.019], "Mo from the precursor alone, if its residues can form solids, and its carbon graphite, with no barrier": [0, 0, 0, 0, 0, 0.0096, 0.021], "still_changing_in_the_last_cycle": "350 to 375 °C", "C left in broken ligands by its first dose": [18, 22, 22, 22, 23, 23, 23], "at_400_°C_where_the_cycles_give_no_growth": {"left_on_each_nm2": {"Si*": 15, "CCHCHC*": 4.6}, "most_limiting_step": "None was found within a few cycles, but making CHCHCHC* → CHCHC* + CH* ten times faster both ways helps later. Over the last 20 of 200 more cycles the mean growth is 1.9e-05 with that haste, and 2.9e-06 without. No other step was followed so long."}}, "RPBE": {"outcomes": {"50 to 100 °C": "no growth of MoSi2, with solid C favoured", "125 to 500 °C": "no growth of MoSi2, with solid SiC favoured", "525 °C": "self-limited growth, with solid C favoured", "550 to 575 °C": "self-limited growth, with solid SiC favoured", "600 to 650 °C": "self-limited growth"}, "°C": [100, 150, 200, 250, 300, 350, 400], "Mo in a cycle": [0, 0, 0, 0, 0, 0, 0], "Si in a cycle": [0, 0, 0, 0, 0, 0, 0], "Mo from the precursor alone, with no sink for its carbon": [0, 0, 0, 0, 0, 0, 0], "Mo from the precursor alone, if its residues can form solids, and its carbon graphite, with no barrier": [0, 0, 0, 0, 0, 0, 0], "C left in broken ligands by its first dose": [11, 12, 12, 12, 12, 11, 10], "at_400_°C_where_the_cycles_give_no_growth": {"left_on_each_nm2": {"Si*": 14, "Mo(cyclo[CCHCHCHCH])*": 1.8, "CHCHC*": 1.6, "CCHCHC*": 0.26}, "most_limiting_step": "The face is still slowly filling with C, of which the doses remove less than they bring."}}, "rev-vdW-DF2, if every adsorbate crowds every other": {"50 to 100 °C": "no growth of MoSi2", "125 to 500 °C": "no growth of MoSi2, with solid C favoured", "525 to 550 °C": "no growth of MoSi2, with solid SiC favoured", "575 to 650 °C": "self-limited growth, with solid C favoured"}}, "one_simulated_cycle": {"about": "Cycle 15 of rev-vdW-DF2's simulation at 525 °C, on each nm². Only the largest amounts are given.", "doses": [{"dose": "MoH2Cp2", "gases_given_off_less_taken_up": {"H2(g)": 0.73, "MoH2Cp2(g)": -0.18}, "left_after_its_purge": {"Si*": 15, "CCHCHC*": 4.2, "CHCHC*": 0.3, "C2*": 0.24}, "change_in_solids": {"MoSi2(s)": 0.18}}, {"dose": "SiH4", "gases_given_off_less_taken_up": {"H2(g)": 0.73, "SiH4(g)": -0.36}, "left_after_its_purge": {"Si*": 15, "CCHCHC*": 4.2, "CHCHC*": 0.3, "C2*": 0.24}, "change_in_solids": {}}, {"dose": "H2", "gases_given_off_less_taken_up": {"H2(g)": -1.8, "CH4(g)": 0.81, "C2H2(g)": 0.48, "C2H4(g)": 0.02, "CH3(g)": 0.014}, "left_after_its_purge": {"Si*": 15, "CCHCHC*": 3.3, "CHCHC*": 0.79, "C2*": 0.24, "C*": 0.13}, "change_in_solids": {}}]}, "simulated_window_up_to_400_°C": {"rev-vdW-DF2": "none", "r²SCAN+rVV10": "none", "optB88-vdW": "none", "RPBE": "none", "agreement": "No functional has one.", "rev-vdW-DF2, if every adsorbate crowds every other": "none"}}